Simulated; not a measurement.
{"fragment": "NH2", "formula": "H2N", "covered_by": "AlCl*, 6 in the cell, or 6.6 a nm²", "face": "CoAl(110)", "about": "Part of a network of reactions for the thermal atomic layer deposition of CoAl on itself. The slab was cut from the crystal at rev-vdW-DF2's lattice (a = 2.839 Å), and is 6.2 Å thick, with its lowest 50% of atoms held and Al and Co outermost. It's the face that NiAl and RhAl have lowest in rev-vdW-DF2, and its surface energy is 5% above that of CoAl's own lowest, (210), at the middle of the film's range of chemical potentials. In rev-vdW-DF2's tests of this slab with Cl, CO and an adatom, a finer k-mesh than the energies' moved an energy of adsorption by up to 0.02 eV (0.8%), a wider cell (where the site was the same) by 0.006 eV (0.3%), and more held layers by 0.04 eV (1.9%), where the percentages are of those energies' mean size. The clean slab has no moment in rev-vdW-DF2, but r²SCAN+rVV10 has a magnetic state that is 41 meV an atom lower, which isn't used.", "method": "Plane-wave PAW DFT in our DFT code. rev-vdW-DF2 made the structures and vibrations, from starts that learned potentials proposed, and r²SCAN+rVV10, optB88-vdW and RPBE are single points on those structures. optB88-vdW is close kin to rev-vdW-DF2, so their agreement shows little. RPBE has no dispersion, so it binds large fragments too weakly, to the slab and to each other. A star marks what is adsorbed. Energies are electronic, with no zero-point energy unless they say so. PET-MAD ran with D3 dispersion. The slab is Al32Co32, with its lowest 32 atoms held, in a cell of 0.91 nm² by 22.5 Å, with a dipole correction. Its k-mesh is 2×2 shifted for structures and 3×3 shifted for energies, which are extrapolated from a Gaussian smearing of 0.2 eV. Each energy had a search for lower electronic states. rev-vdW-DF2's also tested for a magnet, and the other methods have spin only where it found one. In a bond or a structure the slab's atoms are marked (s) and the layer's (l), and z is from the slab's highest atom under the layer alone. Atoms count as bonded within 1.22 times the sum of their covalent radii plus 0.1 Å, and hollows of different stacking aren't told apart. Wavenumbers are with the slab held still, so by the reduced mass the stretch of a bond to one of its atoms is too low, by up to about half where that atom is much the lighter. The layer is held still too, so the stretch of a heavy atom's bond to one of its light atoms can be several times too low. The layer's copies are spectators, and whatever the equation names is added to them. Every structure has that same count, which stay whole on the slab but are arranged anew, and its energy is taken against the layer alone, as its own search arranged it, which needn't be the lowest way. What is added can squeeze the spectators into the rest of a small cell, which can cost more than on a wide face at this coverage. Only a metal atom that is added, bare or in a complex, may bond to spectators, and not if one of its ligands is their like. Any other bond to one counts as another species, and so as another step. Whether such a layer would form, or last at a process's temperature, isn't tested here.", "the_layer_alone_in_rev-vdW-DF2": {"copies_by_their_bonds": {"Al to 2 Al and 2 Co": 6}, "contacts_of_bonding_length_between_copies": {"Al–Cl": 6, "Al–Al": 4}}, "known_errors": ["Against 9 binding energies of H, O and small molecules on Ru, Rh and Ir, derived from measurements, the mean absolute error was 0.33 eV (29% of the mean size) in rev-vdW-DF2, 0.49 (43%) in r²SCAN+rVV10, 0.33 (29%) in optB88-vdW and 0.29 (25%) in RPBE. In rev-vdW-DF2, all of them were too strong. RPBE's error is mostly that of NH₃ and two alkanes, which it binds too weakly or not at all. In rev-vdW-DF2, 7 differences between them of over 0.2 eV (0.61 on average) were 25% off, and 100% had the right sign. So rev-vdW-DF2 missed our pass mark (0.2 eV and 25%, with differences under 50% off and 85% right in sign). Trends between faces are barely tested. No measured case had a halogen, a precursor or a large ligand, or was on Mo or a compound.", "That check is of clean faces. Among spectators only two values were checked, water's binding among O on Ru and CO's barrier to burning among O on Rh (with 0.44 of a layer, against the measured 0.5), and the mean absolute error was 0.18 eV (20% of the mean size) in rev-vdW-DF2, 0.33 (37%) in r²SCAN+rVV10, 0.18 (21%) in optB88-vdW and 0.27 (30%) in RPBE. These are too few for a pass.", "A lower arrangement may exist. A fragment that is no step's reactant has seldom had such a start.", "Of 161 random states and tops on covered faces, a search twice as long from another seed found one lower by over 0.1 eV for 29 (18%), by 1.12 eV at most, and only a higher one for 25. It found one for 1 of the 2 that had none.", "In 14 random cases with no spin in the narrower cells, VASP's r²SCAN+rVV10 gave the saddles' heights over their two ends within 0.008 eV of this program's on average (1.0% of their mean size), and 0.04 eV at worst."], "search": "The learned potential PET-MAD relaxed 64 starts, and then 32 changes to the lowest. Some were set aside, as it bonded to a spectator (24 starts); a spectator broke up (6 starts); a spectator rose out of contact with the slab (2 starts). Another learned potential relaxed the lowest again. DFT relaxed 3 of the proposed structures.", "reaction": "NH3(g) → NH2* + 0.5 H2(g)", "its_energy_eV": {"covered": {"rev-vdW-DF2": -0.42, "r²SCAN+rVV10": -0.51, "optB88-vdW": -0.46, "RPBE": 0.22, "range": "0.73 eV, 181% of their mean size (0.09 eV without RPBE)", "signs": "differ, but only by RPBE's"}, "clean": {"rev-vdW-DF2": -0.62, "r²SCAN+rVV10": -0.73, "optB88-vdW": -0.66, "RPBE": -0.11}}, "rise_from_the_clean_face_eV": {"rev-vdW-DF2": 0.21, "r²SCAN+rVV10": 0.22, "optB88-vdW": 0.2, "RPBE": 0.34, "range": "0.14 eV, 58% of their mean size (0.02 eV without RPBE)", "signs": "agree"}, "in_rev-vdW-DF2": {"bonded": "N to 1 Al and 1 Co", "bonded_on_the_clean_face": "N to 1 Al and 1 Co", "bonds_to_the_slab_Å": {"N1–Al(s)": [1.95], "N1–Co(s)": [2.0]}, "own_bonds_Å": {"N1–H2": 1.02, "N1–H3": 1.02}, "bader_charge_e": -0.65, "bader_charges_e": {"N1": -1.35, "H2": 0.35, "H3": 0.35}, "work_function_eV": {"the_layer_alone": 4.66, "with_it": 4.55}, "wavenumbers_cm-1": "221 329 470 626 673 717 1512 3343 3426", "to_the_nearest_spectators_Å": ["H3–Cl(l) 2.63", "H2–Al(l) 2.99", "H3–Al(l) 3.28"], "structure_Å": "N1 0.00 0.00 1.53; H2 0.15 -0.84 2.10; H3 0.15 0.81 2.14; Al(s) -1.32 -0.06 0.10; Co(s) 1.13 -0.09 -0.12; Cl(l) -1.68 2.01 3.60; Al(l) -1.30 -3.43 1.72; Al(l) -1.55 3.60 1.85"}, "run_times": ["a search for a fragment's layers with the learned potential PET-MAD (84 atoms): 1,362 s on 16 vCPUs (AMD EPYC).", "anneals by molecular dynamics, and relaxations with a learned potential, and not DFT (76 atoms): 79 s on one shared H100.", "relaxations with a learned potential, and not DFT, 2 runs (76 to 79 atoms): 1 s each on one shared H100.", "rev-vdW-DF2 relaxation of a slab in our DFT code, 7 runs (76 to 79 atoms): 34 to 86 s each on 16 vCPUs (AMD EPYC, Intel Xeon).", "rev-vdW-DF2 single point on a slab in our DFT code, with a search for lower electronic states, 3 runs (76 to 79 atoms): 43 to 1,651 s each on 16 vCPUs (AMD EPYC, Intel Xeon).", "a search for a fragment's poses with the learned potential PET-MAD (67 atoms): 90 s on 16 vCPUs (AMD EPYC).", "a search for a fragment's poses among spectators with the learned potential PET-MAD (79 atoms): 277 s on 16 vCPUs (Intel Xeon).", "r²SCAN+rVV10 single point on a slab in our DFT code, with a search for lower electronic states, 2 runs (76 to 79 atoms): 124 to 177 s each on 16 vCPUs (AMD EPYC, Intel Xeon).", "optB88-vdW single point on a slab in our DFT code, with a search for lower electronic states, 2 runs (76 to 79 atoms): 55 to 147 s each on 16 vCPUs (AMD EPYC, Intel Xeon).", "RPBE single point on a slab in our DFT code, with a search for lower electronic states, 2 runs (76 to 79 atoms): 39 to 52 s each on 16 vCPUs (AMD EPYC, Intel Xeon).", "rev-vdW-DF2 force constants of an adsorbate by finite differences in our DFT code (79 atoms): 300 s on 16 vCPUs (Intel Xeon)."]}